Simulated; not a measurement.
{"formula": "Zr4InC2As", "space_group": "P-6m2", "property": "Bader charges", "method": {"name": "r²SCAN, with Bader's analysis of the density", "program": "our DFT code", "known_error": "In our tests on over 100 crystals, our DFT code's and VASP's mean charges of an element differed by 0.01 e in the median, and by about 0.3 e at most, in perchlorates, where our DFT code's match a calculation with all the electrons."}, "notes": ["Sites are numbered by element in the order of the structure's list, and are given only where an element's atoms differ by 0.05 e or more.", "A Bader charge is not an oxidation state: in a salt it's usually smaller, and in an alloy it also counts how the atoms share the space.", "Our own script averages the atoms' charges, and gives any maximum of the density on a bond between two like atoms of a non-metal or metalloid to those atoms.", "Electrons between the atoms, as in an electride, count as an atom's unless the density has a maximum there."], "structure": {"cell": {"a": 3.419, "c": 13.814}, "sites": [["Zr", "2g", 0, 0, 0.3609], ["Zr", "2h", "1/3", "2/3", 0.1804], ["In", "1a", 0, 0, 0], ["C", "2i", "2/3", "1/3", 0.2684], ["As", "1d", "1/3", "2/3", 0.5]], "relaxed_in": "r²SCAN", "starting_structure": "a calculated one from the Open Quantum Materials Database"}, "values": {"mean_charges_e": {"Zr": 1.7, "In": -0.97, "C": -2.21, "As": -1.41}, "charges_of_unlike_sites_e": {"Zr1": 1.78, "Zr2": 1.62}, "mean_basin_volumes_Å3": {"Zr": 13.8, "In": 30.1, "C": 15.4, "As": 23.6}}, "ground_state": {"method": "r²SCAN", "program": "our DFT code", "energy_above_hull_meV_per_atom": 48, "magnetic_order": "none"}, "run_times": {"this_property": ["Our DFT code, r²SCAN single point with Bader charges (8 atoms, 900 k-points): 20 s on 4 vCPUs (AMD EPYC)."]}}